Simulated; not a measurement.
{"film": "amorphous InGaZnO₄", "defect": "one added H", "method": "Plane-wave PAW DFT in VASP 6.6.1, with the potentials In_d, Ga_d_GW, Zn, O and H, at 450 eV, in a periodic amorphous cell of about 72 metal atoms, made self-consistent at the one k-point (¼, ¼, ¼). Each run begins with a rough one in PBEsol, which in a charged cell gives a BRMIX warning, as it starts from neutral atoms. Every run is a single point at a structure that r²SCAN relaxed in our DFT code, in a cell that a learned potential had quenched. A defect's structure is a minimum from a search about one site. It needn't be the lowest there, nor its charge the stable one. The cell has one defect for about 100 O, and a uniform background cancels any charge. Its O are matched to the perfect film's by the least movement, which also names any vacant site, and a distance from the defect is from the nearest of that site and its H. r²SCAN and LAK are meta-GGAs, and HSE06 is a screened hybrid. A shift is a core electron's binding energy, as XPS sees it, less its element's mean in the perfect cell. An initial-state shift has no hole, and is that of the depth of r²SCAN's 1s level, for the metals too. A shift with the hole comes from the cost in total energy of taking an electron from one atom's O 1s, In 3d, Ga 2p or Zn 2p shell and out of the cell, while the valence electrons relax, without spin, and the atoms and the other core electrons are held. That cost less the 1s level's depth is set against its mean over eight O, or two atoms of that metal, drawn at random from the perfect cell, and the difference is added to the initial-state shift. A defect's cell is aligned with the perfect one on the levels of the half of the atoms that lie furthest from the defect. The atoms described are any hydroxyl's O, the nearest metal to any H on metal and, where electrons are trapped, the nearby metal or pair of metals whose spheres gain most s electrons in r²SCAN. Beside an H, those must also match the metals that hold the electrons in our DFT code. If that leaves no O or no metal, the most changed one is added, which is that within 4 Å whose 1s level the defect moves most, up or down. In, Ga and Zn count as bonded to O within 2.65, 2.35 and 2.5 Å, and to H within 2.45, 2.2 and 2.25, and H to O within 1.3.", "film's_making": "The film is modelled by 8 cubic, periodic and stoichiometric cells of 168 atoms, with no surface and no hydrogen of their own. A learned potential cooled each from a melt, at 10 K/ps from 1,900 to 700 K, at no pressure. r²SCAN relaxed the cells to zero pressure, though a cube keeps a shear stress of about 1 GPa, and aged them: it put a vacancy (neutral, and +2) or a proton at each O, or a hydride beside each metal atom, relaxed, undid that and relaxed again, and kept any form that was over 0.04 eV lower with no O–O or metal–metal bond. A wider search can still find lower ones. A sputtered or ALD film isn't made so, and its structure may differ.", "known_errors": "An initial-state shift can have the wrong sign beside a defect: in our first 450 or so defects, r²SCAN's hole added 0.4 to 1.0 eV at a hydroxyl, and took 0.3 to 1.0 eV from a metal with trapped electrons, 0.2 ± 0.1 from a hydride's metal and 0.1 ± 0.2 from an O beside a vacancy. Beside a charged defect that was alone, with no free carriers, the shifts would be roughly 0.2 eV higher for each positive charge and lower for each negative one, which can be 100% of them, and that isn't added. The few drawn atoms leave the zero of the shifts with a hole unsure by about 0.04 eV, or 8% of a shift of 0.5 eV. In five defects' cells, a cutoff of 600 eV or four k-points moved r²SCAN's shifts by at most 0.01 eV, or 2% of their mean size. Between gases, such shifts were within about 5% of those of PySCF with all electrons, though each metal had only two or three gases. No larger cell was tried, and no second code has repeated a film.", "lab_check": "Against hydroxyls' measured O 1s shifts in eight crystalline hydroxides and oxyhydroxides, r²SCAN's were 14% (0.16 eV) off on average, mostly too small, which passes our bar of 25%. LAK's and HSE06's were 12% off. In amorphous InGaZnO₄, ZnGa₂O₄ and ZnAl₂O₄, seven separations of O 1s from a metal's line, less the same in that metal's own oxide, were 92% (0.23 eV) off in r²SCAN, which misses that bar, though the sources themselves scatter by 0.1 to 0.3 eV. The shifts of metal–metal bonds in GaSe and InSe had the right sign and were 33% too small, but are too few for a test. No shift at a vacancy or a hydride was checked.", "series": "XPS shifts: added H atoms in amorphous InGaZnO₄", "cell": {"name": "cell 8, site 155", "atoms_with_no_defect": "In24 Ga24 Zn24 O96", "side_Å": 12.92, "film's_density_g/cm³": 5.84}, "charge": "−1", "hydrogen_is": "a hydroxyl", "atoms_within_4_Å_of_the_defect_or_described_below,_by_their_numbers_in_this_cell,_xyz_in_Å": "H 168: 0.00 0.00 0.00; O 115: -0.95 -0.15 -0.25; O 96: 1.37 0.21 1.09; Zn 64: -0.03 0.91 2.18; Zn 56: -1.58 -1.44 1.06; Zn 69: -1.63 1.60 -0.76; O 133: -0.88 2.46 0.93; Zn 65: 1.98 -1.58 1.37; O 108: 0.19 -2.62 1.30; Zn 67: 2.86 0.85 0.12; In 16: -1.14 -1.29 -2.53; O 145: -1.20 -0.56 2.82; O 150: 2.50 0.67 -1.80; O 155: 2.33 -2.07 -0.70; O 101: -0.71 2.31 -2.23; In 21: 1.84 -1.14 -2.66; In 8: 0.55 -3.33 -0.66; O 83: -2.62 -2.10 -1.39", "about_this_form": ["Its H is bonded as at charge +1, and metals nearby trap the two further electrons. Except in Ga-rich films with no In, such forms nearly always lie over their site's form at +1 in HSE06, even with the Fermi level at the conduction edge.", "The film doesn't go back once this defect is undone, so its changes include a lasting rearrangement."], "atoms": [{"line": "O 1s of atom 115", "is": "a hydroxyl's O", "neighbours_(and_how_many_O_each_metal_has)": "Zn at 1.94 Å (4 O), Zn at 1.95 Å (4 O), In at 2.56 Å (4 O); H at 0.995 Å", "from_the_defect_Å": 1.0, "in_the_perfect_film": "Zn at 2.02 Å (5 O), In at 2.12 Å (6 O), In at 2.12 Å (5 O), In at 2.34 Å (6 O)", "moved_from_there_Å": 1.9, "initial-state_shift_in_r²SCAN_eV": 0.44, "of_which_the_change_from_the_perfect_film_eV": 0.57, "shift_with_the_hole_eV": {"r²SCAN": 0.85, "LAK": 0.92, "HSE06": 0.78}}, {"line": "In 3d of atom 16", "is": "a metal with a share of the trapped electrons", "neighbours": "O at 2.03, 2.13, 2.44 and 2.56 Å; nearest metal In at 2.98 Å", "from_the_defect_Å": 3.06, "in_the_perfect_film": "O at 2.11, 2.12, 2.12, 2.12 and 2.28 Å; nearest metal Ga at 2.95 Å", "moved_from_there_Å": 0.71, "s_electrons_gained_in_r²SCAN": 0.21, "initial-state_shift_in_r²SCAN_eV": 0.03, "of_which_the_change_from_the_perfect_film_eV": 0.1, "shift_with_the_hole_eV": {"r²SCAN": -0.63, "LAK": -0.67, "HSE06": -0.68}}], "other_atoms_within_4_Å": {"columns": "the atom (and its neighbours), its distance from the defect in Å, its initial-state shift in r²SCAN, and the change in that from the perfect film, in eV", "rows": ["O 96 (Zn3, was Zn4) 1.76 -0.61 -0.61", "Zn 64 (4 O) 2.36 -0.31 -0.24", "Zn 56 (4 O) 2.38 -0.18 -0.12", "Zn 69 (4 O, was 5 O) 2.41 0.00 -0.17", "O 133 (GaZn3) 2.77 0.49 0.03", "Zn 65 (5 O) 2.88 -0.24 -0.26", "O 108 (In2Zn2) 2.93 -0.09 0.00", "Zn 67 (4 O) 2.99 -0.16 -0.32", "O 145 (InGaZn2) 3.12 -0.08 -0.54", "O 150 (InGaZn, was InGaZn2) 3.15 -0.14 -0.34", "O 155 (In3Zn) 3.19 -0.03 0.14", "O 101 (GaZn2) 3.29 -0.38 -0.05", "In 21 (5 O, was 6 O) 3.43 0.00 0.32", "In 8 (5 O, was 6 O) 3.43 0.13 0.22", "O 83 (InGaZn) 3.63 -0.96 -0.39"]}, "initial-state_shifts_in_r²SCAN_of_the_cell's_95_O_other_than_a_hydroxyl's": {"mean_change_from_the_perfect_film_of_the_8_within_4_Å_eV": -0.22, "greatest_eV": {"here": 0.92, "at_the_same_sites_in_the_perfect_film": 0.99}, "number_over_+0.8_eV": {"here": 1, "at_the_same_sites_in_the_perfect_film": 1}}, "rough_addition_to_the_shifts_beside_the_defect_if_it_were_alone,_with_no_background_or_free_carriers,_as_a_point_charge_in_the_film's_calculated_static_permittivity_eV": -0.2, "mean_seconds_for_one_hole_on_16_vCPUs,_with_the_last_two_starting_from_r²SCAN's_orbitals": {"the start in PBEsol": 272, "r²SCAN": 560, "LAK": 718, "HSE06": 2984}, "run_times": ["r²SCAN ground state, with core levels and field gradients, in VASP, 2 runs (168 to 169 atoms): 492 to 736 s each on 16 vCPUs (AMD EPYC).", "single points with a core hole in r²SCAN, then LAK, then HSE06, in VASP, 2 runs (169 atoms): 3,290 to 5,781 s each on 16 vCPUs (AMD EPYC).", "LAK ground state, with core levels and field gradients, in VASP (169 atoms): 706 s on 16 vCPUs (Intel Xeon).", "HSE06 ground state, with core levels and field gradients, in VASP (169 atoms): 2,379 s on 16 vCPUs (AMD EPYC)."]}